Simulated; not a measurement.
{"formula": "SbP2O6F2", "space_group": "P-3", "property": "Mössbauer parameters", "of": {"nucleus": "121Sb"}, "method": {"name": "r²SCAN+rVV10", "program": "dft", "known_error": "In our tests its isomer shifts missed 16 measured ones by 0.5 mm/s on average, and its quadrupole couplings missed 83 measured ones of various elements, three of them Sb's, by 10% in the median."}, "notes": ["The parameters are for atoms at rest. Velocities are for the γ ray of 37.13 keV. The coupling is eQVzz, for the ground level's tabulated quadrupole moment Q of −543 mb (Stone, IAEA, INDC(NDS)-0833, 2021).", "The hyperfine field rests on the calculated magnetic order, leaves out its orbital and dipolar parts, and isn't given as a value. At Sb in Pd₂MnSb it was 15% too large (Phys. Rev. C 13, OSTI 7362589).", "The isomer shift is against InSb, from the density at the nucleus by a straight line that is fitted to the measured shifts of 16 sites. In our tests that line put InSb itself at +0.47 mm/s, and not at zero. How well it ranks similar crystals hasn't been tested.", "Spin–orbit coupling is left out, which can move the gradients at and beside Sb. In our tests it moved some heavy elements' by next to nothing, and Bi's in Bi₂Se₃ by over half.", "The gradients are those of the magnetic state, whose order, uneven filling of the orbitals or slight distortion can give a site a gradient or an asymmetry that the structure's symmetry forbids.", "The remaining notes are on the crystal's structure and ground state.", "r²SCAN+rVV10 can choose the wrong magnetic order, or give one to a crystal that really has none."], "caution": "The crystal's structure or ground state is in some doubt; see the notes after the results.", "structure": {"cell": {"a": 5.049, "c": 6.805}, "sites": [["Sb", "1a", 0, 0, 0], ["P", "2d", "1/3", "2/3", 0.2423], ["O", "6g", 0.0575, 0.3637, 0.1823], ["F", "2d", "1/3", "2/3", 0.4689]], "relaxed_in": "r²SCAN+rVV10", "starting_structure": "a calculated one from the Alexandria database"}, "values": {"sites": {"Sb": {"isomer_shift_mm_per_s": -3.52, "quadrupole_coupling_mm_per_s": -0.14, "Vzz_1e21_V_per_m2": 0.31, "asymmetry": 0, "Vzz_axis": "along c", "contact_hyperfine_field_T": null}}}, "ground_state": {"method": "r²SCAN+rVV10", "program": "dft", "energy_above_hull_meV_per_atom": 51, "magnetic_order": "antiferromagnetic"}, "notes_on_the_results": {"notes": ["At Sb the calculation gives a contact hyperfine field of size 969.7 T.", "By Löwdin's projections, Sb's valence shell holds 1.47 s and 1.55 p electrons, of which the p orbital along the axis of Vzz holds 0.51 electrons, and the two across it 0.52 each on average. These counts move charge from anions to cations, so they compare only between sites with like neighbours, and to about 0.03 electron. In our tests an imbalance of under 0.2 electron followed the gradient poorly. In a few test crystals an s electron was worth about −19 mm/s of shift, and a p electron +1.", "The remaining notes are on the crystal's structure and ground state.", "Where a spin is spread over several atoms, as here, the gap in r²SCAN+rVV10 was typically about half of HSE06's in our tests.", "By the formula's charges, its Sb has a partly filled s shell, so in the real crystal those ions may split into two valences, and have no moments. In our tests the lowest forms of BaBiO₃, SrBiO₃ and BiO₂ had two Bi sites and no moments."]}, "run_times": {"this_property": ["r²SCAN+rVV10 single point with electric field gradients (22 atoms, 144 k-points, spin-polarised): 21 s on 16 vCPUs (AMD EPYC).", "r²SCAN+rVV10 single point (22 atoms, 144 k-points, spin-polarised): 25 s on 16 vCPUs (AMD EPYC).", "Together these used 12 vCPU-minutes."]}}